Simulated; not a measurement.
{"formula": "C20H15FN2O2", "space_group": "P-1", "property": "orbital make-up of the electronic states", "method": {"name": "r²SCAN+rVV10, with Löwdin's projections of the states", "program": "our DFT code", "known_error": "In our tests on 61 crystals, our DFT code and VASP agreed within 0.05 eV on a centre and 1 point on a share nine times in ten, but another choice of orbitals often changes a share by 10 to 60% of itself, and typically moves a centre by 0.1 eV, or by 0.3 for an early metal's d and 0.7 for a metal's p."}, "notes": ["Our DFT code projects the states on free atoms' orbitals, made orthogonal by Löwdin's method, and our own script averages over energy, so counts and shares are approximate.", "A shell's centre is the mean energy of the middle 80% of its filled states, over all its element's atoms, and its marks are the means around their 10% and 90% points. Its count includes its share of the bonds, so a formally empty shell has one too.", "What a shell has below the lowest energy that is counted, as in the 2s bands of N, O and F, is left out, so its count can be short.", "Energies are from the valence-band top, and states are counted down to −12 eV. A shell may have gaps between its marks, so its centre is a mean and needn't be a level. Weight in a distant band can pull a mark far out, and the centre too.", "The shares of the highest filled and the lowest empty state are means over any states that are degenerate with them. Those within 0.3 eV can differ, since a flatter band nearby can outweigh that state.", "The rest of the states lies in shells that aren't named, such as most elements' outer s, or in no orbital, as between the atoms.", "The remaining notes are on the crystal's structure and ground state.", "In a crystal of molecules, the gap in r²SCAN+rVV10 was typically 35 to 45% narrower than by G₀W₀ in our tests."], "structure": {"cell": {"a": 7.17, "b": 7.246, "c": 15.937, "alpha": 80.13, "beta": 78.11, "gamma": 67.36}, "sites": [["C", "2i", -0.0029, 0.2202, 0.0353], ["C", "2i", 0.0691, 0.6124, 0.6608], ["C", "2i", 0.0925, 0.5312, 0.7444], ["C", "2i", 0.0963, 0.1765, 0.5644], ["C", "2i", 0.1548, 0.0237, 0.7163], ["C", "2i", 0.1851, 0.26, 0.9946], ["C", "2i", 0.2036, 0.8751, 0.8654], ["C", "2i", 0.2377, 0.6268, 0.6005], ["C", "2i", 0.2261, 0.0953, 0.6344], ["C", "2i", 0.2795, 0.9481, 0.7804], ["C", "2i", 0.2861, 0.462, 0.7709], ["C", "2i", 0.3199, 0.3752, 0.8564], ["C", "2i", 0.3253, 0.6626, 0.1801], ["C", "2i", 0.3491, 0.5859, 0.2636], ["C", "2i", 0.4272, 0.5624, 0.625], ["C", "2i", 0.4265, 0.0875, 0.62], ["C", "2i", 0.4569, 0.4796, 0.7103], ["C", "2i", 0.4448, 0.9882, 0.3184], ["C", "2i", 0.4813, 0.9413, 0.7627], ["C", "2i", 0.509, 0.3175, 0.8808], ["H", "2i", 0.0376, 0.4795, 0.2094], ["H", "2i", 0.0557, 0.8289, 0.4123], ["H", "2i", -0.0007, 0.0271, 0.7306], ["H", "2i", 0.0807, 0.3345, 0.3587], ["H", "2i", 0.0801, 0.3327, 0.542], ["H", "2i", 0.1649, 0.0902, 0.5088], ["H", "2i", 0.2153, 0.3553, 0.0327], ["H", "2i", 0.2182, 0.6907, 0.5349], ["H", "2i", 0.1791, 0.7092, 0.1582], ["H", "2i", 0.2207, 0.5717, 0.3102], ["H", "2i", 0.3148, 0.1163, 0.9916], ["H", "2i", 0.2904, 0.9887, 0.334], ["H", "2i", 0.4219, 0.1191, 0.1877], ["H", "2i", 0.4662, 0.7391, 0.0536], ["H", "2i", 0.4429, 0.4247, 0.421], ["O", "2i", 0.0179, 0.8535, 0.8808], ["O", "2i", 0.153, 0.3553, 0.9106], ["N", "2i", 0.1595, 0.7576, -0.0012], ["N", "2i", 0.2912, 0.8205, 0.9338], ["F", "2i", 0.5001, 0.8419, 0.4586]], "relaxed_in": "r²SCAN+rVV10", "starting_structure": "a measured one from the Crystallography Open Database"}, "values": {"filled_shells": {"C 2p": {"electrons_per_atom": 2.7, "centre_eV": -5.25, "lower_mark_eV": -9.6, "upper_mark_eV": -1.4}, "H 1s": {"electrons_per_atom": 0.7, "centre_eV": -5.98, "lower_mark_eV": -9.8, "upper_mark_eV": -3.3}, "O 2p": {"electrons_per_atom": 4.1, "centre_eV": -5.8, "lower_mark_eV": -9.5, "upper_mark_eV": -2.5}, "N 2p": {"electrons_per_atom": 3.4, "centre_eV": -4.16, "lower_mark_eV": -9.9, "upper_mark_eV": -1.6}, "F 2p": {"electrons_per_atom": 5.2, "centre_eV": -6.52, "lower_mark_eV": -9.5, "upper_mark_eV": -3.8}}, "shares_within_0.3_eV_of_the_valence_band_top_percent": {"C 2p": 86, "O 2p": 11, "H 1s": 1, "N 2p": 1, "the rest": 1}, "shares_within_0.3_eV_of_the_conduction_band_bottom_percent": {"C 2p": 78, "N 2p": 9, "O 2p": 6, "H 1s": 2, "F 2p": 1, "the rest": 4}, "shares_of_the_highest_filled_state_percent": {"C 2p": 86, "O 2p": 11, "N 2p": 1, "H 1s": 1, "the rest": 1}, "shares_of_the_lowest_empty_state_percent": {"C 2p": 71, "N 2p": 14, "O 2p": 7, "H 1s": 3, "F 2p": 2, "the rest": 4}}, "ground_state": {"method": "r²SCAN+rVV10", "program": "our DFT code", "energy_above_hull_meV_per_atom": 260, "magnetic_order": "none"}, "notes_on_the_results": {"notes": ["The remaining notes are on the crystal's structure and ground state.", "Its volume ends 8% smaller than in the measured structure from which it began. The calculation leaves out thermal and zero-point expansion."]}, "run_times": {"this_property": ["Our DFT code, r²SCAN+rVV10 single point with density of states (80 atoms, 48 k-points, 324-point k-mesh for the density of states): 3.6 min on 16 vCPUs (AMD EPYC)."]}}